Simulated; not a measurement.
{"formula": "C12H8Ag2N4", "space_group": "C2/c", "property": "spin–orbit splittings at the band edges", "method": {"name": "r²SCAN with spin–orbit coupling", "program": "dft", "known_error": "In our tests on 11 semiconductors with no atom heavier than tellurium, r²SCAN's split-off energies were typically 5% under the measured ones (in Carrier and Wei, arXiv:cond-mat/0403409), while its gaps are usually too narrow, and its spin splittings have had only one test against measurement (Sakano et al., arXiv:1205.3005)."}, "notes": ["The bands, and so the gap, were made self-consistent with spin–orbit coupling, with no atom moved.", "The crystal has an inversion, which with time reversal keeps every level twofold, so no band's spins are split.", "Coordinates of k are in the reciprocal axes of the conventional cell.", "The remaining notes are on the crystal's structure and ground state.", "The gap in r²SCAN+rVV10 is typically 20 to 30% too narrow, by our tests."], "values": {"r²SCAN_gap_without_the_coupling_eV": 2.67, "r²SCAN_gap_with_the_coupling_eV": 2.67, "valence_top_at": "Γ", "conduction_bottom_at": "zone-boundary point k = (0.5, 0.5, 0)", "valence_spin_splitting_meV": 0, "valence_spin_splitting_coefficient_α_eV_Å": 0, "conduction_spin_splitting_meV": 0, "conduction_spin_splitting_coefficient_α_eV_Å": 0}, "structure": {"cell": {"a": 12.38, "b": 8.219, "c": 11.965, "beta": 121.07}, "sites": [["Ag", "4c", 0.25, 0.25, 0], ["Ag", "4e", 0, 0.6059, 0.25], ["C", "8f", 0.0208, 0.09, 0.4154], ["C", "8f", 0.036, 0.0613, 0.6222], ["C", "8f", 0.0579, 0.1553, 0.5382], ["C", "8f", 0.1142, 0.3162, 0.5733], ["C", "8f", 0.1642, 0.4446, 0.1625], ["C", "8f", 0.1715, 0.4042, 0.5197], ["N", "8f", 0.1114, 0.4146, 0.6655], ["N", "8f", 0.2022, 0.445, 0.0762], ["H", "8f", 0.0354, 0.1613, 0.3481], ["H", "8f", 0.0688, 0.1045, 0.7202], ["H", "8f", 0.1746, 0.3406, 0.2225], ["H", "8f", 0.1938, 0.3688, 0.4471]], "relaxed_in": "r²SCAN+rVV10", "starting_structure": "a measured one from the Crystallography Open Database"}, "ground_state": {"method": "r²SCAN+rVV10", "program": "dft", "energy_above_hull_meV_per_atom": 222, "magnetic_order": "none"}, "notes_on_the_results": {"notes": ["Without the coupling, neither edge is a threefold level that lies clear of the other bands, so no split-off energy is given."]}, "run_times": {"this_property": ["r²SCAN single point, 2 runs (52 atoms): 7 s (18 k-points) and 15 s (75 k-points) on 16 vCPUs (AMD EPYC).", "r²SCAN single point with band energies, 3 runs (52 atoms, 18 k-points): from 13 s (bands at 30 k-points) to 15 s (bands at 49 k-points) on 16 vCPUs (AMD EPYC), summing to 42 s.", "r²SCAN+SOC single point with band energies (52 atoms, 18 k-points, with a search for the band edges over many further k-points): 24 s on 16 vCPUs (AMD EPYC).", "Together these used 23 vCPU-minutes."]}}